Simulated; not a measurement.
{"property": "how strain changes a hop's barrier", "host": "crystalline InGaZnO4 with Ga and Zn ordered", "formula": "InGaZnO4", "defect": "an interstitial N", "symbol": "N_i", "method": "Plane-wave PAW DFT, in a supercell of 168 sites with one k-point away from Γ, Gaussian smearing of 0.01 eV and no symmetry, at 0 K and without vibrations, dispersion or spin–orbit coupling. The starts are the lowest form and the highest saddle of the lowest path for long-range travel that a search with elastic bands had found in r²SCAN, without strain and with an older build. r²SCAN relaxed the atoms to 0.005 eV/Å without strain, and to 0.01 at each strain of the series. The saddle, to twice those forces, came from a minimum-mode search that tested its curvature and order once but not its ends, and was mostly followed by relaxations across that mode and our own Newton steps along it. HSE06 and PBEsol each moved the atoms again, without strain. Each method has its own lattice and elastic constants, and its cutoff's middle is 570 eV in r²SCAN, 510 eV in HSE06 and 510 eV in PBEsol. Each relaxed cell was searched for lower electronic states. A strained one starts from the unstrained structure and magnetic order, so another form may come lower under strain. Dipoles come from the stress less the perfect supercell's, averaged over the defect's own symmetry. Charged formation energies have Kumagai and Oba's correction, with r²SCAN's static permittivity and its slope in the strain. Their dipoles take the band edge's own slope, in place of the program's estimated offset. A barrier is a plain difference of energies.", "known_error": "This kind missed its check against measurements. The main methods missed five measured migration volumes, all small, by 93% of their mean size on average. Only one was in a host with a gap, germanium, where r²SCAN has the right sign but over twice the size. No saddle's anisotropy was checked. A migration volume can depend on the supercell's size, mostly in oxides and Ge. In r²SCAN a larger supercell changed 13 of 77 migration volumes by over 10% and 0.5 Å³, with a median of 19% among those. Ten of them were among the 32 in oxides, and two among the five in Ge.", "definitions": "Strain and stress are positive in tension. The conventional cell's a lies along x and its b in the plane of x and y, and tensors are listed as xx, yy, zz, yz, xz and xy. The elastic dipole is minus the formation energy's slope in the strain, with the atoms' chemical potentials fixed. The relaxation volume is that energy's slope in the pressure, where 1 Å³ is 6.24 meV/GPa. It's the crystal's change of volume at a fixed number of sites. An atom's listed neighbours are only its nearest, and may leave out bonds that are over about a tenth longer. A charged defect's values depend on where its electrons go, and have the Fermi level tied to the valence band's top unless they name the conduction band. Where a strain splits either edge, dipoles and slopes take its mean. The barrier is the saddle's energy over the lowest form's, which needn't lie beside it, and leaves out the defect's formation. The migration dipole is the saddle's less the mean over the lowest form's orientations, and a positive migration volume means that pressure raises the barrier. Under biaxial strain the crystal is a film on the named plane with a free face, and under uniaxial stress a bar along the named direction with free sides, both by linear elasticity.", "notes": ["Another form lay within 0.15 eV of the lowest, and could fall below it under strain.", "This charge needn't be the stable one at a given Fermi level.", "Without strain, one such path runs only along one line, or any equivalent one, and the search found none as low that spreads further."], "host_crystal": {"space_group": "P2/m", "a_b_c_Å": {"r²SCAN": [5.758, 3.296, 8.828], "HSE06": [5.751, 3.292, 8.862], "PBEsol": [5.761, 3.3, 8.824]}, "β_in_r²SCAN_degrees": 103.1, "volume_per_atom_Å3": {"r²SCAN": 11.65, "HSE06": 11.67, "PBEsol": 11.67}, "bulk_modulus_GPa": {"r²SCAN": 176, "HSE06": 171, "PBEsol": 168}, "elastic_constants_in_r²SCAN_GPa": {"C11": 273, "C12": 148, "C13": 137, "C15": 7, "C22": 276, "C23": 134, "C25": -10, "C33": 220, "C35": 2, "C44": 71, "C46": -10, "C55": 70, "C66": 61}, "band_gap_eV": {"r²SCAN": 1.79, "HSE06": 3.03, "PBEsol": 1.14}, "gap_under_pressure_meV_per_GPa": {"r²SCAN": 19.7, "HSE06": 23.1, "PBEsol": 20.7}}, "lowest_form": {"charge": -1, "net_spin_μB": 0, "structure_in_r²SCAN": {"point_group_within_0.1_Å": "1", "in_words": "One N has 1 O at 1.48 Å, 1 Ga at 1.85 Å and 2 Zn at 1.95 to 2.00 Å, and lies 0.69 Å from a site of O, which in the perfect crystal has 4 neighbours at a mean 2.03 Å. One O has 1 N at 1.48 Å and 1 Ga at 1.81 Å, and lies 0.86 Å from a site of O, which in the perfect crystal has 4 neighbours at a mean 2.03 Å. The host's other largest moves are O by 0.52 Å, O by 0.36 Å and Ga by 0.32 Å.", "nearest_atoms_Å": ["O 0.23 -0.50 -0.49", "N -0.23 0.50 0.49", "Ga 1.13 -1.99 -0.01", "Ga 0.94 1.81 -0.07", "Zn -2.06 0.04 -0.01", "Zn -0.04 0.00 2.42", "O 1.15 -2.02 -1.98", "O 1.04 1.71 2.69"]}, "Bader_charges_and_volumes_in_r²SCAN": "N -0.92 e and 11.2 Å³; O -0.94 e and 11.0 Å³; the perfect host's Ga +1.97 e and 8.1 Å³; the perfect host's In +1.96 e and 11.7 Å³; the perfect host's O -1.32 e and 13.0 Å³; the perfect host's Zn +1.34 e and 9.9 Å³", "elastic_dipole_eV": {"r²SCAN": [13.2, 19.6, 4.3, 4.2, -1.1, -2.3], "HSE06": [14.1, 20.9, 5.5, 4.3, -1.6, -2.7], "PBEsol": [12.2, 18.6, 3.6, 4.0, -1.2, -2.5]}, "relaxation_volume_Å3": {"r²SCAN": 9.8, "HSE06": 10.5, "PBEsol": 9.6}, "relaxation_volume_with_the_Fermi_level_at_the_conduction_band_Å3": {"r²SCAN": 6.6, "HSE06": 6.8, "PBEsol": 6.3}}, "saddle": {"charge": -1, "net_spin_μB": 0, "structure_in_r²SCAN": {"point_group_within_0.1_Å": "1", "in_words": "One N lies between the sites, with 1 Ga at 1.81 Å, 1 O at 1.84 Å, 1 O at 2.16 Å and 1 In at 2.24 Å. One O has 1 Ga at 1.80 Å and 2 Zn at 1.92 to 1.98 Å, and lies 0.96 Å from a site of O, which in the perfect crystal has 4 neighbours at a mean 2.03 Å. The host's other largest moves are O by 0.62 Å and Ga by 0.31 Å.", "nearest_atoms_Å": ["O -0.37 -0.66 0.78", "N 0.37 0.66 -0.78", "Ga 0.90 -1.57 -0.11", "Ga 1.04 1.93 0.33", "O 1.08 1.92 -1.92", "Zn -1.91 0.10 -0.06", "Zn -0.11 0.00 2.63", "In -0.03 0.06 -2.90", "O 1.03 -1.62 2.87"]}, "Bader_charges_and_volumes_in_r²SCAN": "N -0.96 e and 12.4 Å³; O -1.21 e and 11.6 Å³", "elastic_dipole_eV": {"r²SCAN": [11.6, 15.6, 7.3, 1.9, 2.5, 1.3], "HSE06": [12.3, 17.0, 8.0, 1.4, 2.0, 1.5], "PBEsol": [10.5, 13.4, 7.2, 2.5, 2.4, 1.0]}, "relaxation_volume_Å3": {"r²SCAN": 9.7, "HSE06": 10.4, "PBEsol": 9.3}, "relaxation_volume_with_the_Fermi_level_at_the_conduction_band_Å3": {"r²SCAN": 6.5, "HSE06": 6.7, "PBEsol": 6.0}}, "hop": {"largest_moves_between_its_ends": "N by (0.3, 1.2, -1.2) Å", "barrier_eV": {"r²SCAN": 1.16, "HSE06": 1.36, "PBEsol": 1.2}, "migration_dipole_eV": {"r²SCAN": [-1.6, -4.0, 2.9, 1.9, 3.6, 1.3], "HSE06": [-1.8, -3.9, 2.4, 1.4, 3.5, 1.5], "PBEsol": [-1.7, -5.1, 3.6, 2.5, 3.7, 1.0]}, "migration_volume_Å3": {"r²SCAN": -0.1, "HSE06": -0.1, "PBEsol": -0.3}, "slopes_of_the_barrier": {"meV_per_%_of_biaxial_strain": {"(0 0 1)": {"r²SCAN": 89, "HSE06": 86, "PBEsol": 109}}, "meV_per_%_of_strain_under_uniaxial_stress": {"[1 0 0]": {"r²SCAN": 19, "HSE06": 21, "PBEsol": 20}}}, "classical_rates_with_an_assumed_prefactor_of_1e13_per_s": {"at_400_°C": {"log10_of_hops_per_s": {"r²SCAN": 4.3, "HSE06": 2.8, "PBEsol": 4.0}, "factor_at_1_GPa_of_pressure": {"r²SCAN": 1.0, "HSE06": 1.0, "PBEsol": 1.0}, "range_of_the_methods_in_decades": 1.5}}}, "agreement_of_the_methods": "Each of the defect's volumes and slopes has 3 methods. Of the 6 that aren't close to zero, they agree on every sign, and their range is a median 10% of the largest size.", "series_in_r²SCAN": {"hydrostatic_pressure": {"volume_change_%": [-1.5, 0.0, 1.5], "pressure_GPa": [2.74, 0.0, -2.53], "lowest_form": {"mean_distance_from_N_to_its_1_nearest_O_Å": [1.477, 1.48, 1.483]}, "saddle": {"mean_distance_from_N_to_its_1_nearest_Ga_Å": [1.809, 1.813, 1.817]}, "barrier_eV": [1.154, 1.155, 1.157]}, "biaxial_strain_on_(0 0 1)": {"strain_%": [-2.0, -1.0, 0.0, 1.0, 2.0], "stress_GPa": [-5.51, -2.65, 0.0, 2.46, 4.73], "volume_change_per_unit_strain": 0.77, "lowest_form": {"mean_distance_from_N_to_its_1_nearest_O_Å": [1.484, 1.482, 1.48, 1.479, 1.479]}, "saddle": {"mean_distance_from_N_to_its_1_nearest_Ga_Å": [1.815, 1.814, 1.813, 1.816, 1.819]}, "barrier_eV": [0.911, 1.048, 1.155, 1.226, 1.276]}, "uniaxial_stress_along_[1 0 0]": {"strain_%": [-1.0, 0.0, 1.0], "stress_GPa": [-1.65, 0.0, 1.64], "volume_change_per_unit_strain": 0.25, "lowest_form": {"mean_distance_from_N_to_its_1_nearest_O_Å": [1.48, 1.48, 1.481]}, "saddle": {"mean_distance_from_N_to_its_1_nearest_Ga_Å": [1.812, 1.813, 1.814]}, "barrier_eV": [1.136, 1.155, 1.174]}}, "run_times": ["r²SCAN relaxation and search for lower states of the perfect supercell, in the DFT code (168 atoms): 88 s on 16 vCPUs (AMD EPYC).", "r²SCAN relaxation and search for lower states, in the DFT code (169 atoms): 96 s on 16 vCPUs (AMD EPYC).", "r²SCAN relaxations and searches for lower states under strain of the perfect supercell, in the DFT code, 3 runs (168 atoms): 141 to 273 s each on 16 vCPUs (AMD EPYC).", "r²SCAN relaxations and searches for lower states under strain, in the DFT code (169 atoms): 622 s on 16 vCPUs (AMD EPYC).", "r²SCAN saddle search and search for lower states, in the DFT code (169 atoms): 455 s on 16 vCPUs (AMD EPYC).", "r²SCAN saddle searches and searches for lower states under strain, in the DFT code (169 atoms): 1,058 s on 16 vCPUs (AMD EPYC).", "HSE06 relaxation and search for lower states of the perfect supercell, in the DFT code (168 atoms): 39 s on one H100.", "HSE06 relaxation and search for lower states, in the DFT code (169 atoms): 33 s on one H200.", "HSE06 saddle search and search for lower states, in the DFT code (169 atoms): 120 s on one H200.", "PBEsol relaxation and search for lower states of the perfect supercell, in the DFT code (168 atoms): 95 s on 8 vCPUs (AMD EPYC).", "PBEsol relaxation and search for lower states, in the DFT code (169 atoms): 105 s on 8 vCPUs (AMD EPYC).", "PBEsol saddle search and search for lower states, in the DFT code (169 atoms): 141 s on 8 vCPUs (AMD EPYC)."]}